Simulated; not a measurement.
{"formula": "Ba5Ru2O10", "space_group": "P6_3/mmc", "property": "vacancy", "of": {"defect": "O vacancy", "charge": 0}, "method": {"name": "r²SCAN supercell, relaxed in a fixed cell", "program": "dft", "known_error": "In 25 pure metals the vacancy's energy was 0.3 eV from the measured one on average and up to 1.1 eV off, and O's in twelve oxides 0.8 eV and up to 1.9; no alloy or metallic compound was checked, and of magnetic compounds only two oxides, whose O vacancies were 0.3 and 0.9 eV too high."}, "notes": ["Only the neutral defect was calculated, though in a crystal with a gap a charged one may cost less.", "An element's sites are numbered in the order in which the structure lists them.", "The remaining notes are on the crystal's structure and ground state.", "A real form can lie above another if it is made at high pressure or temperature. DFT can also misrank two forms, as r²SCAN puts rutile above anatase, and hcp Co above bcc.", "r²SCAN can choose the wrong magnetic order, or give one to a crystal that really has none."], "caution": "The crystal's structure or ground state is in some doubt; see the notes after the results.", "structure": {"cell": {"a": 5.969, "c": 17.891}, "sites": [["Ba", "2c", "1/3", "2/3", 0.25], ["Ba", "4e", 0, 0, 0.1355], ["Ba", "4f", "1/3", "2/3", 0.0155], ["Ru", "4f", "1/3", "2/3", 0.6733], ["O", "2a", 0, 0, 0], ["O", "6h", 0.813, 0.626, 0.25], ["O", "12k", 0.4878, 0.9756, 0.6165]], "relaxed_in": "r²SCAN", "starting_structure": "a measured one from the Crystallography Open Database"}, "values": {"formation_energy_with_its_atom_put_in_its_element_eV": null, "element_as": null, "change_of_net_moment_muB": null}, "ground_state": {"method": "r²SCAN", "program": "dft", "energy_above_hull_meV_per_atom": 9, "magnetic_order": "antiferromagnetic"}, "notes_on_the_results": {"notes": ["Its energy isn't settled. Of the 111 atoms over 5.1 Å away, it moves 6 by more than the 0.5 Å that is allowed. The largest such move is O's 0.83 Å, so the supercell may be too small for it, or the crystal unstable. The crystal itself has a lower form, into which the defect lets it relax. With the atom put back, the supercell of 136 atoms relaxes to 11 meV per atom under the crystal, or 1.47 eV in all. There O has moved furthest, by 0.80 Å, and to within 0.1 Å the space group is Cmce. In a supercell of 136 atoms that repeats every 11.9 Å, the calculation gave 3.68 eV for the vacancy on O3, against O₂ molecules. The vacancy is set against the supercell relaxed without it, which lies 1.47 eV under the undistorted crystal. A lone vacancy's energy in this crystal may be very different, so nothing here counts as a value. A learned potential (PET-OMat) finds the crystal itself ready to distort, as DFT does, so DFT started from the undistorted crystal. Other minima weren't looked for, and one may be lower.", "The remaining notes are on the crystal's structure and ground state.", "The crystal lies 9 meV per atom above another structure of this formula, one built by analogy with a form of Ba₅Nb₂O₁₀, in space group C222_1.", "Without a U, the gap in r²SCAN of a compound with moments on an open d shell can be several times too narrow.", "The ground state leaves out spin–orbit coupling, which is strong on Ru, and can change or remove the moments, and with them the order and any gap."]}, "run_times": {"this_property": ["The learned potential PET-OMat, relaxations of a supercell with a vacancy (135 atoms, 5 defect positions): 3.4 min on 16 vCPUs (AMD EPYC).", "r²SCAN relaxation in a fixed cell, 6 runs (4 k-points, spin-polarised): from 2.9 min (135 atoms, 9 steps) to 6.2 min (135 atoms, 15 steps) on 16 vCPUs (AMD EPYC), summing to 24 min.", "r²SCAN single point, 6 runs (spin-polarised): from 17 s (68 atoms, 8 k-points) to 2.9 min (135 atoms, 8 k-points) on 16 vCPUs (AMD EPYC), summing to 10 min.", "Together these used 9.9 vCPU-hours.", "Its runs, timed or not, include those on the perfect crystal, but not any shared ones behind its element's energy."]}}